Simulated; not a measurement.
{"formula": "Ti(SeO3)2", "space_group": "P2_1/c", "property": "effective masses", "method": {"name": "r²SCAN without spin–orbit coupling or phonons, as the bare bands' conductivity masses, averaged over each edge's carriers at 300 K", "program": "The DFT code and BoltzTraP2 26.3.1"}, "notes": ["A carrier's mass is the harmonic mean over directions.", "The distance to the next band is the least at one k-point, among the states within 0.1 eV of the edge.", "Coordinates of k are in the reciprocal axes of the conventional cell.", "The remaining notes are on the crystal's structure and ground state.", "The gap in r²SCAN is typically 20 to 30% too narrow, by our tests."], "caution": "Some of these results are doubtful; see the notes after them.", "values": {"electron_mass_mₑ": 2.0, "electron_masses_by_direction_mₑ": {"at 3° from a": 1.5, "along b": 1.6, "at 3° from the normal to the ab plane": 4.4}, "electron_density_of_states_mass_mₑ": 4.1, "effective_density_of_conduction_states_at_300_K_per_cm3": 2.1e+20, "conduction_bottom_at": "Γ", "distance_to_the_next_conduction_band_eV": 0.0, "hole_mass_mₑ": 4.0, "hole_masses_by_direction_mₑ": {"at 13° from a": 2.7, "along b": 4.5, "at 13° from the normal to the ab plane": 6.1}, "hole_density_of_states_mass_mₑ": 7.1, "effective_density_of_valence_states_at_300_K_per_cm3": 4.7e+20, "valence_top_at": "near k = (0, 0, 0.4)", "distance_to_the_next_valence_band_eV": 0.0}, "structure": {"cell": {"a": 4.772, "b": 8.33, "c": 6.846, "beta": 110.91}, "sites": [["Ti", "2a", 0, 0, 0], ["Se", "4e", 0.3656, 0.1417, 0.6784], ["O", "4e", 0.1005, 0.0527, 0.7526], ["O", "4e", 0.26, 0.1616, 0.1712], ["O", "4e", 0.3341, 0.6539, 0.5933]], "relaxed_in": "r²SCAN", "starting_structure": "a measured one from the Crystallography Open Database"}, "ground_state": {"method": "r²SCAN", "program": "dft", "energy_above_hull_meV_per_atom": 0, "magnetic_order": "none"}, "notes_on_the_results": {"notes": ["HSE06 puts the valence top at Γ, so the holes' masses may differ from these.", "With spin–orbit coupling the conduction bottom is at the zone-boundary point k = (0.5, 0.5, −0.5), so the electrons' masses may differ from these."], "on_the_method": {"known_error": "We have no test on bands as narrow as its holes', whose masses depend strongly on the functional, and whose real carriers often hop as small polarons, while in our tests the electrons' masses of 12 semiconductors were 8% off HSE06's."}}, "run_times": {"this_property": ["r²SCAN single point with band energies, 5 runs (18 atoms, 40 k-points): from 5 s (bands at 72 k-points) to 36 s (bands at 320 k-points) on 16 vCPUs (AMD EPYC), summing to 2.0 min.", "r²SCAN single point with band energies, 2 runs (18 atoms, 40 k-points): 9 s (bands at 1 k-point) and 10 s (bands at 27 k-points) on 4 vCPUs (AMD EPYC).", "BoltzTraP2, band interpolation and Boltzmann transport (18 atoms, 8 bands, 616 irreducible k-points): 24 s on 4 vCPUs (Intel Xeon).", "Together these used 35 vCPU-minutes."]}}